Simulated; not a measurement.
{"material": "amorphous Bi₄₈Ta₃₅Pb₁₇ oxide", "family": "optical oxide films and glasses", "design": {"base": "Bi", "second": "Pb", "second_percent": 17, "third": "Ta", "third_percent": 35, "fourth": null, "fourth_percent": 0}, "nominal_atomic_percent": {"Bi": 17.36, "O": 63.83, "Pb": 6.15, "Ta": 12.66}, "method": "One cell of this glass, which learned potentials quenched from the melt and DFT then relaxed. One cell's values scatter about the glass's. Springs kept the hot anions from pairing. So fast a quench leaves more disorder than a real glass has, and the composition may really crystallise or unmix. VASP then calculated the cells in r²SCAN+rVV10 at one k-point, without spin. A cell counts as relaxed if no force is over 0.15 eV/Å. A learned potential proposes how the ions follow a strain or a field, and directions in which it slides are pinned. That can leave one cell's modulus a fifth too high. The moduli are Voigt's averages, an upper bound. Neighbours are counted within 1.32 times the cation's usual distance to its three nearest anions, and their means are over the cations. The mean bond length averages each kind of bond's median. The formation energy is from the elements' crystals and molecules, whose runs had their own cutoff and k-meshes, with no correction. The electrons' responses are plain r²SCAN's. ε∞ and the Born charges are from our DFT code, by perturbation theory on a 3×3×3 mesh, and the ions' part of κ from its r²SCAN+rVV10 forces at one k-point. For the charges and the ions' part, our DFT code first relaxed each cell's atoms and volume again, in r²SCAN+rVV10. ε∞, the other values and any relaxed structure shown are of the cells as VASP had relaxed them. The spectrum is VASP's, of independent electrons on a 2×2×2 mesh, with the empty bands raised by HSE06's shift. Tauc's line is fitted where α is 30,000 to 200,000 per cm, and no gap is given where it ends well below the cells' lowest transitions. The index is at 633 nm, from our DFT code's ε∞, with that spectrum's dispersion.", "check_against_measurements": {"summary": "Against measurements on dense films and bulk glasses of oxides and oxynitrides, this method's mean error, and its root-mean-square error in a change, were: density 1% low and 5% (45 cases); Young's modulus 18% low and 21% (29 cases); index 1% high and 3% (34 cases); dielectric constant κ 3% low and 37% (76 cases); Tauc gap 13% low and 23% (31 cases, and 1 with no value). Over amorphous materials of all sorts, they were 1% high and 2% for 50 bond lengths, and 1% high and 13% for 53 coordination numbers. No formation energy or thermal conductivity was compared. Those cases had ε∞, the Born charges and the forces from VASP, so the index and κ with our DFT code's haven't been compared with measurements.", "properties": {"density": {"bar": "met", "least_change_taken_as_resolved": "12%"}, "Young's modulus": {"bar": "missed, with an error in a change of 21% (23% among films), against a bar of 11% and 64% for predicting no change", "least_change_taken_as_resolved": "26%"}, "refractive index": {"bar": "missed, with an error in a change of 4.1% among films, against a bar of 3.5% and 19% for predicting no change", "least_change_taken_as_resolved": "7%"}, "dielectric constant κ": {"bar": "missed, with an error in a change of 37% (45% among films), against a bar of 15% and 90% for predicting no change", "least_change_taken_as_resolved": "57%"}, "Tauc gap": {"bar": "missed, with an error in a change of 23%, against a bar of 9% and 39% for predicting no change", "least_change_taken_as_resolved": "26%"}, "mean bond length": {"bar": "missed, with an error in a change of 2.7% among films, against a bar of 2% and 22% for predicting no change", "least_change_taken_as_resolved": "4%"}, "mean coordination number": {"bar": "missed, with an error in a change of 13% (15% among films), against a bar of 10% and 69% for predicting no change", "least_change_taken_as_resolved": "17%"}}}, "atoms_in_the_cell": {"Bi": 18, "O": 63, "Pb": 6, "Ta": 12}, "density_g_per_cm3": 8.61, "youngs_modulus_gpa": 59.718, "mean_coordination": 5.722, "mean_bond_length_angstrom": 2.249, "formation_energy_ev_per_atom": -2.073, "static_dielectric_constant": 35.972, "refractive_index": 2.329, "tauc_gap_ev": 3.694, "bulk_modulus_gpa": 51.254, "shear_modulus_gpa": 22.866, "electronic_dielectric_constant": 5.095, "hse06_gap_between_levels_at_gamma_ev": 3.649, "failures": [], "structure_from_the_learned_potential": {"cubic_cell_side_angstrom": 11.769, "positions_angstrom": {"Bi": [[5.712, 3.709, 1.222], [11.675, 8.212, 8.176], [2.098, 5.634, 9.689], [3.613, 1.471, 3.575], [1.185, 10.217, 4.602], [3.332, 0.71, 7.471], [8.385, 5.152, 11.07], [9.671, 10.05, 2.167], [6.0, 3.937, 7.595], [4.724, 4.898, 4.293], [7.287, 10.862, 11.481], [4.214, 1.003, 11.026], [11.304, 11.103, 10.684], [11.536, 7.079, 0.075], [10.426, 4.441, 7.436], [9.339, 2.075, 5.065], [9.159, 1.765, 1.28], [9.226, 9.798, 6.039]], "O": [[0.242, 4.205, 9.161], [7.935, 5.319, 3.561], [7.637, 3.419, 8.743], [9.448, 11.39, 0.241], [9.499, 8.49, 8.3], [4.72, 1.005, 5.391], [3.711, 6.521, 11.127], [2.94, 0.2, 9.614], [2.2, 7.233, 7.956], [7.798, 9.912, 9.635], [0.494, 8.59, 3.399], [1.098, 7.456, 10.27], [10.098, 0.319, 9.219], [7.162, 1.173, 1.661], [0.877, 6.735, 5.434], [0.894, 5.128, 11.525], [5.458, 10.642, 7.117], [0.205, 3.879, 6.098], [0.454, 2.06, 11.308], [5.237, 11.487, 2.854], [9.732, 2.975, 10.237], [10.039, 6.549, 10.44], [4.741, 10.786, 11.544], [6.987, 7.487, 4.826], [5.274, 2.913, 3.108], [10.574, 9.046, 10.814], [10.407, 4.278, 0.747], [2.207, 9.725, 0.435], [7.839, 3.836, 1.271], [4.585, 7.603, 6.543], [7.828, 0.892, 7.428], [3.243, 0.682, 1.083], [8.855, 4.129, 5.78], [2.724, 2.765, 7.585], [9.683, 8.929, 4.093], [2.675, 10.734, 3.147], [9.676, 3.096, 3.077], [7.076, 10.823, 5.056], [4.838, 5.422, 2.232], [10.282, 11.599, 5.936], [7.014, 5.734, 6.941], [2.969, 3.693, 4.213], [7.565, 1.067, 10.368], [10.686, 6.054, 3.274], [7.465, 6.97, 9.826], [2.999, 5.135, 6.32], [6.323, 5.925, 0.097], [0.44, 10.165, 8.765], [3.596, 6.793, 4.185], [5.272, 1.44, 7.877], [9.251, 0.253, 3.03], [11.327, 8.931, 6.063], [8.135, 8.734, 0.197], [4.445, 8.794, 1.908], [5.174, 5.114, 9.166], [1.905, 1.628, 5.296], [9.689, 6.793, 5.775], [2.536, 8.991, 5.57], [10.07, 2.387, 7.557], [7.57, 10.139, 2.412], [5.112, 8.254, 9.517], [7.285, 1.483, 4.705], [8.862, 6.295, 1.146]], "Pb": [[6.375, 8.533, 7.65], [6.989, 7.543, 1.872], [4.982, 8.944, 4.562], [11.623, 0.609, 7.499], [2.908, 9.432, 9.948], [3.056, 6.965, 1.908]], "Ta": [[2.009, 3.413, 5.95], [11.454, 3.612, 10.928], [6.272, 0.383, 6.401], [7.021, 0.04, 3.266], [8.02, 6.036, 5.375], [5.4, 6.571, 10.306], [2.817, 7.083, 6.175], [8.643, 1.742, 9.029], [11.199, 7.476, 4.55], [9.424, 4.903, 2.396], [8.813, 8.369, 10.097], [3.548, 10.463, 1.456]]}}, "structure_relaxed_by_dft": {"cubic_cell_side_angstrom": 11.643, "positions_angstrom": {"Bi": [[5.762, 3.542, 1.167], [11.536, 7.979, 8.007], [2.198, 5.607, 9.487], [3.463, 1.384, 3.485], [1.155, 10.14, 4.475], [3.185, 0.718, 7.366], [8.463, 5.111, 10.958], [9.439, 9.72, 1.798], [6.356, 3.848, 7.442], [4.657, 4.777, 4.241], [6.909, 10.976, 11.403], [3.263, 1.413, 10.978], [11.341, 10.95, 10.51], [11.525, 7.027, 0.108], [10.192, 4.387, 7.402], [9.188, 1.932, 4.998], [9.129, 1.711, 1.289], [9.022, 9.597, 5.87]], "O": [[0.156, 4.264, 9.095], [7.946, 5.287, 3.54], [7.975, 3.494, 8.755], [9.332, 11.311, 0.283], [9.462, 8.614, 8.312], [4.52, 0.896, 5.348], [3.756, 6.243, 11.011], [2.488, 0.191, 9.497], [2.268, 7.267, 7.891], [7.537, 9.79, 9.652], [0.548, 8.45, 3.288], [1.168, 7.407, 10.119], [9.972, 0.101, 9.048], [7.032, 1.202, 1.52], [0.859, 6.741, 5.505], [1.037, 5.093, 11.402], [5.325, 10.559, 7.126], [0.065, 3.932, 5.942], [1.127, 2.197, 11.097], [5.117, 11.475, 2.707], [9.941, 2.574, 10.298], [10.036, 6.584, 10.283], [4.565, 11.067, 11.433], [6.946, 7.471, 4.731], [5.15, 2.832, 3.06], [10.492, 9.033, 10.903], [10.465, 4.205, 0.731], [2.159, 9.567, 0.328], [7.891, 3.766, 1.319], [4.575, 7.578, 6.398], [7.703, 0.984, 7.389], [2.741, 0.632, 1.206], [8.399, 4.043, 5.898], [2.457, 2.739, 7.556], [9.571, 8.66, 3.973], [2.768, 10.501, 3.13], [9.808, 3.091, 3.133], [6.904, 10.718, 5.011], [4.875, 5.334, 2.185], [10.014, 11.472, 5.729], [6.932, 5.893, 6.976], [2.846, 3.645, 4.168], [7.443, 1.115, 10.261], [10.742, 5.933, 3.255], [7.474, 6.913, 9.807], [2.915, 5.083, 6.309], [6.381, 5.723, 0.105], [0.532, 9.892, 8.718], [3.508, 6.679, 4.114], [5.127, 1.532, 7.775], [8.968, 0.442, 3.118], [11.18, 8.914, 5.978], [8.149, 8.664, 0.35], [4.479, 8.701, 1.717], [5.295, 4.88, 9.061], [1.713, 1.584, 5.28], [9.636, 6.657, 5.794], [2.51, 8.973, 5.535], [10.073, 2.275, 7.506], [7.426, 10.076, 2.416], [5.059, 8.005, 9.38], [7.052, 1.516, 4.727], [8.926, 6.244, 1.145]], "Pb": [[6.309, 8.455, 7.575], [6.872, 7.309, 1.979], [4.876, 9.007, 4.469], [11.494, 0.441, 7.261], [2.847, 9.306, 9.65], [3.074, 6.853, 1.796]], "Ta": [[1.853, 3.406, 5.878], [11.559, 3.547, 10.845], [6.114, 0.429, 6.385], [6.916, 0.104, 3.24], [7.929, 6.021, 5.358], [5.449, 6.35, 10.17], [2.806, 7.028, 6.056], [8.702, 1.625, 8.979], [11.094, 7.406, 4.453], [9.439, 4.811, 2.404], [8.723, 8.392, 10.07], [3.511, 10.355, 1.318]]}}, "run_times": ["r²SCAN response to a field in our DFT code, 8 runs (99 to 100 atoms): 44 to 67 s each on one H100.", "r²SCAN+rVV10 relaxation in our DFT code, 4 runs (99 to 100 atoms): 181 to 386 s each on 8 vCPUs (Intel Xeon).", "r²SCAN+rVV10 force constants in our DFT code, along moves proposed by the learned potential PET-MAD-S 1.6, 4 runs (99 to 100 atoms): 171 to 302 s each on 8 vCPUs (AMD EPYC, Intel Xeon)."]}